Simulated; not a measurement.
{"formula": "Bi14Mo5O36", "space_group": "C2", "property": "point defect", "of": {"defect": "Bi vacancy", "site": ["Bi", "4c", 0.2414, 0.0032, 0.8111]}, "method": {"name": "HSE06 supercell at one k-point, with the atoms held where r²SCAN left them after a search in PBEsol, and corrected for its size", "program": "VASP 6.6.1, with our DFT code for the band gap and the permittivities, and pydefect 0.10.1 for the correction", "known_error": "This sort of defect wasn't checked systematically, but donors' levels deeper than 0.1 eV were 0.3 eV from measured ones on average, and anion vacancies' 0.5 eV."}, "notes": ["At a charge of −1 or above, the vacancy's holes can bond the anions around it in many ways. So further starting structures brought those anions together, or moved one towards the empty site. The most promising new structures, if any, were also relaxed in r²SCAN, and count where it finds them clearly lower. A still lower one isn't ruled out.", "Each charge's spin was chosen at a k-point that splits degenerate levels, and in PBEsol unless another came close there, so a higher one may be the true one. Only the nearest neighbours are listed, so longer bonds may be left out.", "In such a compound of Bi and Mo, HSE06's gap may be too wide as well as too narrow, and the levels' depths err with it."], "caution": "Some of these results are doubtful; see the notes after them.", "structure": {"cell": {"a": 34.482, "b": 5.665, "c": 8.664, "beta": 99.48}, "sites": [["Bi", "4c", 0.0263, 0, 0.327], ["Bi", "4c", 0.0518, 0.5, 0.6067], ["Bi", "4c", 0.1049, 0.4772, 0.2676], ["Bi", "4c", 0.1301, 0.9735, 0.557], ["Bi", "4c", 0.1805, 0.0077, 0.2252], ["Bi", "4c", 0.2101, 0.5616, 0.5322], ["Bi", "4c", 0.2414, 0.0032, 0.8111], ["Mo", "2a", 0, 0.4906, 0], ["Mo", "4c", 0.0813, 0.9862, 0.94], ["Mo", "4c", 0.1611, 0.5157, 0.9007], ["O", "2b", 0, 0.2136, 0.5], ["O", "2b", 0, 0.7106, 0.5], ["O", "4c", 0.0137, 0.3199, 0.8451], ["O", "4c", 0.0393, 0.6707, 0.0896], ["O", "4c", 0.0451, 0.8552, 0.7942], ["O", "4c", 0.0683, 0.1389, 0.1049], ["O", "4c", 0.0733, 0.2666, 0.4287], ["O", "4c", 0.0764, 0.7555, 0.4466], ["O", "4c", 0.1052, 0.1895, 0.8351], ["O", "4c", 0.1181, 0.7768, 0.0165], ["O", "4c", 0.1282, 0.6139, 0.7291], ["O", "4c", 0.1497, 0.2128, 0.3777], ["O", "4c", 0.1525, 0.7272, 0.3924], ["O", "4c", 0.1559, 0.3711, 0.0839], ["O", "4c", 0.1918, 0.3157, 0.819], ["O", "4c", 0.195, 0.7467, 0.9577], ["O", "4c", 0.198, 0.9095, 0.6251], ["O", "4c", 0.2317, 0.7313, 0.3422], ["O", "4c", 0.2329, 0.2142, 0.3064]], "relaxed_in": "r²SCAN", "starting_structure": "a calculated one from the Materials Project"}, "values": {"host_band_gap_eV": 3.64, "stable_charges": [1, -3], "transition_levels": [{"charges": "+1/-3", "above_valence_band_eV": 1.63, "below_conduction_band_eV": 2.0}]}, "ground_state": {"method": "r²SCAN", "program": "our DFT code", "energy_above_hull_meV_per_atom": 1, "magnetic_order": "none"}, "notes_on_the_results": {"notes": ["Charges from +1 to −3 were calculated, in a supercell of 110 atoms whose images lie 10.4 Å apart. There, at one mean-value k-point, away from Γ, VASP relaxed 42 defect structures with PBEsol, and then, with r²SCAN, the best at each charge that the defect held. A relaxation stops, often at its first step in the second functional, once it is predicted to gain under 4 meV more in the first or 8 meV in the second, and that gain is counted. One that runs out of steps may have up to 50 meV left. The size correction (after Kumagai and Oba) uses a static permittivity of 28 to 43 by axis. Of three sites it is on the one that is lowest at a charge of −3, by 0.32 and 0.63 eV in PBEsol. Its other charges were started only there, and on another site its levels may differ. Of the seven sites that Bi has, only three were calculated.", "VASP then ran HSE06 on six of the defect's structures and on the perfect cell, with the atoms held. Those are the states that were stable in r²SCAN or might become so, and the hybrid hasn't tested any other charge. The valence-band top is the perfect cell's highest level, moved by r²SCAN's step from its k-point to the true top, and the gap of 3.6 eV is HSE06's by our DFT code. These values leave out spin–orbit coupling, which narrows the ground state's gap by 0.10 eV.", "As the Fermi level rises through the gap, the defect's charge goes from +1 to −3. (+1/−3) lies 1.63 eV above the valence-band top and 2.00 eV below the conduction-band bottom. It takes more than one electron at once (negative U), and there the charge 0 lies 0.11 eV higher, −1 lies 0.25 eV higher and −2 lies 0.39 eV higher.", "Counting from the valence-band top, the study from r²SCAN's energies, in the same gap, has (+1/−3) at 1.56 eV.", "At a charge of −3, its 4 nearest O (at first 2.08 to 2.47 Å away) move by up to 0.3 Å outwards. At a charge of +1, with two unpaired electrons and 96% of the atoms' spin on two O, one O atom nearby moves 1.3 Å towards the site, and then has 1 O at 1.23 Å, while one other O atom moves 1.0 Å towards the site.", "At a charge of +1, HSE06 leaves a force of 1.5 eV/Å, net of any in the perfect cell, on an atom, so that state might gain up to some tenths of an eV by relaxing.", "The remaining notes are on the crystal's structure and ground state.", "Without spin–orbit coupling, a wide gap in r²SCAN of an oxide of Bi is typically within about 10% of the measured edge of absorption."]}, "run_times": {"this_property": ["Our DFT code, r²SCAN single point (55 atoms, 60 k-points): 52 s on 16 vCPUs (AMD EPYC).", "Our DFT code, HSE06 single point with band energies (55 atoms, 15 k-points, bands at 6 k-points): 11 min on 32 vCPUs (AMD EPYC).", "Our DFT code, r²SCAN single point with band energies (55 atoms, 25 k-points, bands at 4 k-points): 28 s on 16 vCPUs (AMD EPYC).", "Our DFT code, r²SCAN DFPT Γ-point phonons, permittivity and Born charges with their ground state (55 atoms, 25 k-points, further k-points of its own for the field's response): 16 min on 16 vCPUs (AMD EPYC).", "pydefect, finite-size charge corrections, 53 runs: 2 to 7 s each on 4 vCPUs, summing to 2.5 min.", "Its runs, timed or not, include those on the perfect crystal, and the semilocal search for the defect's structures."]}}